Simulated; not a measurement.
{"formula": "In2ZrF6", "space_group": "C2/m", "property": "infrared spectrum", "method": {"name": "r²SCAN+rVV10, from the harmonic vibrations at Γ and the Born charges, with the response to a field in r²SCAN", "program": "dft", "known_error": "In our tests of r²SCAN on 200 measured infrared and Raman lines of 41 crystals, half of the frequencies were within 1.6% and nine in ten within 7%, soft ones worst, but no intensity was compared with a measurement."}, "notes": ["By symmetry, the optical modes are 7Ag + 5Bg, seen in Raman spectra alone; and 5Au + 7Bu, seen in infrared spectra alone.", "Only a few kinds of bond are examined in naming a mode's motion, so it may also stretch others.", "The lines are at their harmonic, transverse frequencies, and a negative one is imaginary. Stability away from Γ wasn't calculated. Intensities are areas, averaged over directions and for a mole of the formula as it's written. A relative one has the largest as 100, and is null where symmetry forbids the line. Brackets give the direction of the field that is absorbed. Only the main shares of the kinetic energy are given.", "The remaining notes are on the crystal's structure and ground state.", "The gap of a halide in r²SCAN+rVV10 is typically 25 to 35% too narrow, by our tests."], "caution": "Some of these results are doubtful; see the notes after them.", "values": {"infrared_active_lines": 12, "strongest_line_cm-1": 464, "its_intensity_km_per_mol": 1060, "total_intensity_km_per_mol": 3998, "highest_polar_longitudinal_frequency_cm-1": 583, "lines": [{"frequency_cm-1": -21, "symmetry": "Bg", "relative_intensity": null, "raman_active": true, "kinetic_energy": "F 100%", "motion": "turns ZrF₆ groups"}, {"frequency_cm-1": 54, "symmetry": "Bu (⊥ b)", "relative_intensity": 13, "raman_active": false, "kinetic_energy": "F 51%, In 42%"}, {"frequency_cm-1": 61, "symmetry": "Ag", "relative_intensity": null, "raman_active": true, "kinetic_energy": "In 99%"}, {"frequency_cm-1": 64, "symmetry": "Bg", "relative_intensity": null, "raman_active": true, "kinetic_energy": "In 94%"}, {"frequency_cm-1": 73, "symmetry": "Au (∥ b)", "relative_intensity": 35, "raman_active": false, "kinetic_energy": "F 49%, In 42%"}, {"frequency_cm-1": 76, "symmetry": "Bu (⊥ b)", "relative_intensity": 24, "raman_active": false, "kinetic_energy": "In 45%, F 42%"}, {"frequency_cm-1": 85, "symmetry": "Ag", "relative_intensity": null, "raman_active": true, "kinetic_energy": "F 88%", "motion": "turns ZrF₆ groups"}, {"frequency_cm-1": 91, "symmetry": "Bg", "relative_intensity": null, "raman_active": true, "kinetic_energy": "F 94%", "motion": "turns ZrF₆ groups"}, {"frequency_cm-1": 95, "symmetry": "Au (∥ b)", "relative_intensity": 0, "raman_active": false, "kinetic_energy": "F 98%", "motion": "bends ZrF₆ groups"}, {"frequency_cm-1": 104, "symmetry": "Ag", "relative_intensity": null, "raman_active": true, "kinetic_energy": "In 88%"}, {"frequency_cm-1": 148, "symmetry": "Bu (⊥ b)", "relative_intensity": 15, "raman_active": false, "kinetic_energy": "F 93%", "motion": "bends ZrF₆ groups"}, {"frequency_cm-1": 162, "symmetry": "Au (∥ b)", "relative_intensity": 3, "raman_active": false, "kinetic_energy": "F 81%, Zr 16%", "motion": "bends ZrF₆ groups"}, {"frequency_cm-1": 169, "symmetry": "Au (∥ b)", "relative_intensity": 2, "raman_active": false, "kinetic_energy": "F 76%, Zr 23%", "motion": "bends ZrF₆ groups"}, {"frequency_cm-1": 178, "symmetry": "Bu (⊥ b)", "relative_intensity": 9, "raman_active": false, "kinetic_energy": "F 56%, Zr 40%", "motion": "bends ZrF₆ groups"}, {"frequency_cm-1": 203, "symmetry": "Ag", "relative_intensity": null, "raman_active": true, "kinetic_energy": "F 100%", "motion": "bends ZrF₆ groups"}, {"frequency_cm-1": 209, "symmetry": "Bu (⊥ b)", "relative_intensity": 13, "raman_active": false, "kinetic_energy": "F 63%, Zr 35%", "motion": "bends ZrF₆ groups"}, {"frequency_cm-1": 214, "symmetry": "Ag", "relative_intensity": null, "raman_active": true, "kinetic_energy": "F 99%", "motion": "bends ZrF₆ groups"}, {"frequency_cm-1": 226, "symmetry": "Bg", "relative_intensity": null, "raman_active": true, "kinetic_energy": "F 100%", "motion": "bends ZrF₆ groups"}, {"frequency_cm-1": 429, "symmetry": "Bu (⊥ b)", "relative_intensity": 73, "raman_active": false, "kinetic_energy": "F 72%, Zr 28%", "motion": "stretches Zr–F antisymmetrically"}, {"frequency_cm-1": 443, "symmetry": "Bg", "relative_intensity": null, "raman_active": true, "kinetic_energy": "F 100%", "motion": "stretches Zr–F antisymmetrically"}, {"frequency_cm-1": 450, "symmetry": "Ag", "relative_intensity": null, "raman_active": true, "kinetic_energy": "F 100%", "motion": "stretches Zr–F antisymmetrically"}, {"frequency_cm-1": 464, "symmetry": "Au (∥ b)", "relative_intensity": 100, "raman_active": false, "kinetic_energy": "F 69%, Zr 30%", "motion": "stretches Zr–F antisymmetrically"}, {"frequency_cm-1": 488, "symmetry": "Bu (⊥ b)", "relative_intensity": 90, "raman_active": false, "kinetic_energy": "F 70%, Zr 30%", "motion": "stretches Zr–F antisymmetrically"}, {"frequency_cm-1": 581, "symmetry": "Ag", "relative_intensity": null, "raman_active": true, "kinetic_energy": "F 100%", "motion": "stretches Zr–F symmetrically"}]}, "structure": {"cell": {"a": 6.785, "b": 7.546, "c": 6.791, "beta": 109.5}, "sites": [["In", "4i", 0.3603, 0, 0.6683], ["Zr", "2a", 0, 0, 0], ["F", "4i", 0.3088, 0, 0.0281], ["F", "8j", 0.0492, 0.1864, 0.2216]], "relaxed_in": "r²SCAN+rVV10", "starting_structure": "a calculated one from the Alexandria database"}, "ground_state": {"method": "r²SCAN+rVV10", "program": "dft", "energy_above_hull_meV_per_atom": 68, "magnetic_order": "none"}, "notes_on_the_results": {"notes": ["The second strongest line, at 488 cm⁻¹, is 90% as strong as the strongest, so a small error could make them change places.", "The Born charges, as means over directions and each element's atoms, are 1.89 for In, 5.37 for Zr and −1.53 for F. A line's dipole needn't follow from the mean Born charges, since their principal values run from 1.11 to 2.29 for In and from −2.80 to −0.57 for F.", "The lowest vibration at Γ, at 21i cm⁻¹, is too near zero to tell whether the crystal would distort."]}, "run_times": {"this_property": ["r²SCAN+rVV10 finite-difference Γ-point phonons with their ground state (9 atoms, 63 k-points): 35 s on 16 vCPUs (AMD EPYC).", "r²SCAN DFPT permittivity and Born charges with their ground state (9 atoms, 63 k-points, further k-points of its own for the field's response): 14 s on 16 vCPUs (AMD EPYC).", "Together these used 13 vCPU-minutes."]}}